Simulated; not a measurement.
{"formula": "CaMn4Al8", "space_group": "I4/mmm", "property": "phonon spectrum", "method": {"name": "harmonic phonons by finite displacements in r²SCAN", "program": "The DFT code for the forces and phonopy 4.13 for the interpolation, with our own scripts for the force constants and sums", "known_error": "In our tests on crystals that r²SCAN makes magnetic metals, the highest optical frequency at Γ, without any longitudinal shift, was typically 4% from the measured one and at worst 19% (12 crystals), but it gave a stable ferromagnet (hcp Co) a large imaginary mode in two programs."}, "notes": ["The force constants are from frozen waves at 9 distinct wavevectors, on a superlattice that is at least 13 Å across.", "The k-mesh stands for a supercell 41 Å across, and not the 48 or more that we aim at in a metal, to keep within our limits on one calculation's memory and time.", "Its magnetic state has less symmetry than its space group, as has any distortion that comes with it, which can split modes, and where it makes two kinds of one named point, the softer is listed.", "The electrons are smeared by 0.15 eV, which weakens any anomaly that comes from the Fermi surface.", "The sums over the modes are given whether or not the crystal survives to each temperature, and leave out anharmonicity, thermal expansion, the electrons' part and the spins' part.", "The k-points can move a metal's low modes far: in our tests a denser mesh raised one by half in one metal, and made a large imaginary one real in another.", "An instability that the Fermi surface causes between the calculated wavevectors could be missed, as could a weak one to a uniform strain.", "The Debye temperature is that of a Debye spectrum with the same mean frequency, and can lie far from the usual one, which rests on the sound waves.", "The dispersion's lines are in the reciprocal axes of the conventional cell, and run from Γ up to the wave that doubles the primitive cell. A point with * is interpolated, which is least sure for the lowest branches, and can make a real mode imaginary. The moments make some equivalent directions unlike. Each line is only one of those, and its indices don't say which.", "Wavevectors q are in the reciprocal axes of the conventional cell. After ≡ comes the shortest equivalent one.", "The remaining notes are on the crystal's structure and ground state.", "r²SCAN can give a metal moments that are too large, or that the real one lacks, and can choose the wrong order."], "caution": "The crystal's structure or ground state is in some doubt; see the notes after the results.", "values": {"has_imaginary_modes": false, "highest_frequency_cm-1": 395, "optical_frequencies_at_gamma_cm-1": [153, 158, 164, 166, 167, 169, 170, 184, 187, 199, 201, 207, 209, 210, 215, 218, 225, 231, 235, 238, 244, 256, 266, 267, 276, 280, 284, 292, 314, 319, 320, 324, 326, 328, 370, 373], "frequencies_at_zone_boundary_cm-1": {"q = (1/2, 1/2, 0)": [91, 105, 121, 124, 138, 157, 161, 166, 168, 174, 176, 185, 188, 190, 202, 205, 210, 211, 219, 224, 226, 226, 230, 244, 248, 263, 275, 292, 295, 297, 306, 307, 310, 313, 315, 331, 342, 364, 372], "q = (0, 0, 1) ≡ (1, 0, 0)": [92, 108, 110, 119, 142, 142, 146, 171, 175, 181, 188, 194, 194, 195, 199, 211, 214, 217, 219, 223, 224, 230, 248, 257, 264, 272, 272, 275, 281, 282, 290, 293, 304, 316, 322, 330, 332, 351, 395], "q = (1/2, 0, 1/2)": [127, 127, 132, 136, 142, 154, 154, 159, 166, 174, 176, 187, 194, 199, 209, 211, 212, 215, 222, 227, 232, 235, 241, 248, 252, 263, 270, 271, 282, 284, 288, 297, 298, 309, 316, 334, 350, 357, 369]}, "dispersion_cm-1": {"(ζ, 0, 0)": {"ζ = 0": [0, 0, 0, 153, 158, 164, 166, 167, 169, 170, 184, 187, 199, 201, 207, 209, 210, 215, 218, 225, 231, 235, 238, 244, 256, 266, 267, 276, 280, 284, 292, 314, 319, 320, 324, 326, 328, 370, 373], "ζ = 1/2*": [65, 72, 125, 130, 142, 157, 158, 162, 170, 175, 182, 190, 191, 197, 200, 208, 210, 218, 220, 225, 226, 227, 233, 250, 256, 260, 275, 281, 285, 296, 298, 303, 311, 311, 324, 327, 344, 352, 383], "ζ = 1": [92, 108, 110, 119, 142, 142, 146, 171, 175, 181, 188, 194, 194, 195, 199, 211, 214, 217, 219, 223, 224, 230, 248, 257, 264, 272, 272, 275, 281, 282, 290, 293, 304, 316, 322, 330, 332, 351, 395]}, "(ζ, ζ, 0)": {"ζ = 0": [0, 0, 0, 153, 158, 164, 166, 167, 169, 170, 184, 187, 199, 201, 207, 209, 210, 215, 218, 225, 231, 235, 238, 244, 256, 266, 267, 276, 280, 284, 292, 314, 319, 320, 324, 326, 328, 370, 373], "ζ = 1/4*": [52, 65, 83, 134, 159, 161, 164, 167, 170, 174, 180, 184, 192, 196, 205, 207, 211, 215, 218, 221, 230, 232, 235, 246, 253, 258, 269, 286, 290, 292, 297, 306, 312, 317, 324, 329, 337, 367, 372], "ζ = 1/2": [91, 105, 121, 124, 138, 157, 161, 166, 168, 174, 176, 185, 188, 190, 202, 205, 210, 211, 219, 224, 226, 226, 230, 244, 248, 263, 275, 292, 295, 297, 306, 307, 310, 313, 315, 331, 342, 364, 372]}, "(0, 0, ζ)": {"ζ = 0": [0, 0, 0, 153, 158, 164, 166, 167, 169, 170, 184, 187, 199, 201, 207, 209, 210, 215, 218, 225, 231, 235, 238, 244, 256, 266, 267, 276, 280, 284, 292, 314, 319, 320, 324, 326, 328, 370, 373], "ζ = 1/2*": [120, 122, 141, 145, 146, 153, 155, 162, 165, 166, 169, 183, 193, 199, 204, 206, 212, 217, 229, 232, 237, 239, 242, 249, 252, 263, 270, 275, 276, 288, 289, 296, 301, 310, 313, 339, 351, 353, 365], "ζ = 1": [92, 108, 110, 119, 142, 142, 146, 171, 175, 181, 188, 194, 194, 195, 199, 211, 214, 217, 219, 223, 224, 230, 248, 257, 264, 272, 272, 275, 281, 282, 290, 293, 304, 316, 322, 330, 332, 351, 395]}}, "density_of_states": {"bin_width_cm-1": 20, "percent_of_modes": [0, 0, 0, 1, 1, 2, 4, 9, 10, 8, 11, 11, 7, 8, 8, 9, 3, 4, 3, 1]}, "mean_frequency_cm-1": 231, "mean_frequency_by_element_cm-1": {"Ca": 189, "Mn": 204, "Al": 249}, "debye_temperature_of_the_mean_frequency_K": 442, "widest_gap_cm-1": 0, "zero_point_energy_meV_per_atom": 42.9, "vibrational_free_energy_meV_per_atom": {"50 K": 43, "100 K": 41, "200 K": 30, "298 K": 8, "600 K": -98, "1000 K": -298}, "vibrational_entropy_J_per_K_mol_atoms": {"50 K": 0.9, "100 K": 5.5, "200 K": 16.5, "298 K": 25.0, "600 K": 41.4, "1000 K": 53.9}, "isochoric_heat_capacity_J_per_K_mol_atoms": {"50 K": 2.9, "100 K": 11.3, "200 K": 19.7, "298 K": 22.4, "600 K": 24.3, "1000 K": 24.7}, "isochoric_specific_heat_at_298_K_J_per_g_K": 0.611, "mean_on_site_force_constant_N_per_m": {"Ca": 90, "Mn": 148, "Al": 106}, "rms_displacement_along_one_axis_at_298_K_Å": {"Ca": 0.083, "Mn": 0.07, "Al": 0.083}, "rms_displacement_along_one_axis_at_0_K_Å": {"Ca": 0.049, "Mn": 0.041, "Al": 0.053}, "rms_displacement_by_axis_at_298_K_Å": {"Ca": {"c": 0.089, "perpendicular to c": 0.08}, "Mn": {"c": 0.068, "perpendicular to c": 0.072}, "Al": {"c": 0.088, "perpendicular to c": 0.08}}}, "structure": {"cell": {"a": 8.93, "c": 5.205}, "sites": [["Ca", "2a", 0, 0, 0], ["Mn", "8f", 0.25, 0.25, 0.25], ["Al", "8i", 0.3432, 0, 0], ["Al", "8j", 0.2719, 0.5, 0]], "relaxed_in": "r²SCAN", "starting_structure": "a calculated one from the Materials Project"}, "ground_state": {"method": "r²SCAN", "program": "dft", "energy_above_hull_meV_per_atom": 16, "magnetic_order": "antiferromagnetic"}, "notes_on_the_results": {"notes": ["The zone's boundary is listed only where a wave doubles the cell. The softest mode there has 45% of its kinetic energy on Mn and 45% on Al, and moves the atoms mostly along c. Mn moves furthest.", "The spectrum has no gap wider than 6 cm⁻¹.", "The forces are those of its calculated antiferromagnetic order at 0 K.", "The remaining notes are on the crystal's structure and ground state.", "A non-collinear magnetic order, of which none was calculated, is likely to be lower.", "In its magnetic order, a distortion strains the crystal by up to 0.3% and shifts atoms by up to 0.05 Å, which is averaged out in the structure that is given."]}, "run_times": {"this_property": ["r²SCAN single point, 264 runs (spin-polarised): from 27 s (26 atoms, 128 k-points) to 7.5 min (52 atoms, 64 k-points) on 16 vCPUs, summing to 7.2 h.", "phonopy, phonon spectrum and thermal properties from given force constants (13 atoms): 3 s on 4 vCPUs (AMD EPYC).", "phonopy, phonon density of states from given force constants (13 atoms): 2 s on 4 vCPUs (AMD EPYC).", "phonopy, phonon dispersion from given force constants (13 atoms): 2 s on 4 vCPUs (AMD EPYC).", "Together these used 115 vCPU-hours."]}}